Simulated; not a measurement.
{"formula": "AgBiZrS4", "space_group": "Imma", "property": "spin–orbit splittings at the band edges", "method": {"name": "r²SCAN with spin–orbit coupling", "program": "dft", "known_error": "In our tests on 11 semiconductors with no atom heavier than tellurium, r²SCAN's split-off energies were typically 5% under the measured ones (in Carrier and Wei, arXiv:cond-mat/0403409), while its gaps are usually too narrow, and its spin splittings have had only one test against measurement (Sakano et al., arXiv:1205.3005)."}, "notes": ["The bands, and so the gap, were made self-consistent with spin–orbit coupling, with no atom moved.", "The crystal has an inversion, which with time reversal keeps every level twofold, so no band's spins are split.", "Coordinates of k are in the reciprocal axes of the conventional cell.", "The remaining notes are on the crystal's structure and ground state.", "r²SCAN puts Cu's and Ag's filled d levels too high, so such a compound's gap is typically 0.6 to 1.1 eV too narrow, and can close."], "values": {"r²SCAN_gap_without_the_coupling_eV": 0.92, "r²SCAN_gap_with_the_coupling_eV": 0.88, "valence_top_at": "zone-boundary point k = (0, 0, 1)", "conduction_bottom_at": "Γ", "valence_spin_splitting_meV": 0, "valence_spin_splitting_coefficient_α_eV_Å": 0, "conduction_spin_splitting_meV": 0, "conduction_spin_splitting_coefficient_α_eV_Å": 0}, "structure": {"cell": {"a": 7.638, "b": 7.91, "c": 11.264}, "sites": [["Ag", "4e", 0, 0.25, 0.6313], ["Bi", "4a", 0, 0, 0], ["Zr", "4c", 0.25, 0.25, 0.25], ["S", "8h", 0, 0.0256, 0.2476], ["S", "8i", 0.2458, 0.25, 0.477]], "relaxed_in": "r²SCAN", "starting_structure": "a calculated one from the Alexandria database"}, "ground_state": {"method": "r²SCAN", "program": "dft", "energy_above_hull_meV_per_atom": 0, "magnetic_order": "none"}, "notes_on_the_results": {"notes": ["Without the coupling, neither edge is a threefold level that lies clear of the other bands, so no split-off energy is given."]}, "run_times": {"this_property": ["r²SCAN+SOC single point with band energies (14 atoms, 3×3×3 k-mesh, with a search for the band edges over many further k-points): 14 s on 16 vCPUs (AMD EPYC)."]}}